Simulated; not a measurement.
{"formula": "YPd2GeSi", "space_group": "I4mm", "property": "surface energy and work function", "of": {"face": "(0 0 1)", "terminations": ["Y, with Si at 1.23 Å beneath it as cut", "Ge, with 2 Pd at 1.43 Å beneath it as cut"]}, "method": {"name": "r²SCAN on a slab", "program": "dft", "known_error": "In our r²SCAN tests, work functions were 0.2 eV too low on average and up to 0.7 (37 faces of 16 crystals), and five elements' mean surface energies within 21% of measurement; compounds' are untested."}, "notes": ["The surface stress is rough: in our test on one face of a metal, it went from 0.8 to 1.9 N/m with the mesh and the thickness.", "The cut breaks 22.9 Y–Ge (3.17 Å), 22.9 Y–Pd (3.31 Å) and 5.7 Ge–Si (2.37 Å) bonds per nm², for the two new faces together.", "The slab's two sides differ, so its energy and stress are their means, and any pair of numbers is in the order of the terminations.", "The slab is bare and stoichiometric. A learned potential (PET-OMat) chose its cut and starting positions, from which r²SCAN relaxed it, with its middle held. A reconstruction may have been missed, and no other thickness was tried."], "values": {"mean_surface_energy_J_per_m2": 1.53, "work_function_eV": [2.93, 4.46], "mean_tensile_surface_stress_averaged_over_directions_N_per_m": 0.6, "outer_atoms_move_out_from_slab_middle_A": [{"Y": -0.34}, {"Ge": -0.1}]}, "structure": {"cell": {"a": 4.177, "c": 10.056}, "sites": [["Y", "2a", 0, 0, 0], ["Pd", "4b", 0, 0.5, 0.2444], ["Ge", "2a", 0, 0, 0.3863], ["Si", "2a", 0, 0, 0.6222]], "relaxed_in": "r²SCAN", "starting_structure": "a calculated one from the Open Quantum Materials Database", "slab": {"atoms": 15, "thickness_A": 15.1, "surface_cell": {"a": 4.18, "b": 4.18, "gamma": 90.0}}}, "ground_state": {"method": "r²SCAN", "program": "dft", "energy_above_hull_meV_per_atom": 0, "magnetic_order": "none"}, "notes_on_the_results": {"notes": ["Another cut of this face gives 1.36 J/m², as the mean of its two sides."]}, "run_times": {"this_property": ["The learned potential PET-OMat, first guess at the structure, which DFT may not use (5 atoms): 10 s on 4 vCPUs (AMD EPYC).", "The learned potential PET-OMat, screening and relaxations of candidate slabs, 3 runs (at most 112 atoms): from 31 s (1 face) to 3.2 min (12 faces) on 16 vCPUs (AMD EPYC), summing to 4.4 min.", "r²SCAN relaxation in a fixed cell, 5 runs (cell with vacuum): from 16 s (15 atoms, 81 k-points, 4 steps) to 94 s (30 atoms, 45 k-points, 5 steps) on 16 vCPUs, summing to 4.9 min.", "r²SCAN single point, 5 runs: from 34 s (20 atoms, 169 k-points, cell with vacuum) to 91 s (30 atoms, 100 k-points, cell with vacuum) on 16 vCPUs, summing to 4.9 min.", "r²SCAN single point, 4 runs: from 27 s (5 atoms, 13×13×13 k-mesh) to 2.4 min (5 atoms, 2,275 k-points) on 4 vCPUs (Intel Xeon), summing to 5.5 min.", "Together these used 4.2 vCPU-hours.", "These runs were for 5 cuts of its faces together."]}}